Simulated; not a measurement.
{"formula": "Rb2MnV2O7", "space_group": "P4_2/mnm", "property": "Bader charges", "method": {"name": "r²SCAN+U (U = 1.7 eV on Mn and 1 eV on V), with Bader's analysis of the density", "program": "our DFT code", "known_error": "In our tests on over 100 crystals, our DFT code's and VASP's mean charges of an element differed by 0.01 e in the median, and by about 0.3 e at most, in perchlorates, where our DFT code's match a calculation with all the electrons."}, "notes": ["Sites are numbered by element in the order of the structure's list, and are given only where an element's atoms differ by 0.05 e or more.", "A Bader charge is not an oxidation state: in a salt it's usually smaller, and in an alloy it also counts how the atoms share the space.", "Our own script averages the atoms' charges, and gives any maximum of the density on a bond between two like atoms of a non-metal or metalloid to those atoms.", "The remaining notes are on the crystal's structure and ground state.", "In our tests on oxides of divalent Mn or Ni, the gap in r²SCAN with a U was mostly too narrow, by up to 1.8 eV.", "r²SCAN+U can choose the wrong magnetic order, or give one to a crystal that really has none."], "values": {"mean_charges_e": {"Rb": 0.89, "Mn": 1.56, "V": 2.26, "O": -1.12}, "charges_of_unlike_sites_e": {"O1": -1.18, "O2": -1.03, "O3": -1.15}, "mean_basin_volumes_Å3": {"Rb": 26.2, "Mn": 12.8, "V": 7.8, "O": 18.8}}, "structure": {"cell": {"a": 8.587, "c": 11.852}, "sites": [["Rb", "4f", 0.1488, 0.1488, 0], ["Rb", "4g", 0.3204, 0.6796, 0], ["Mn", "4d", 0, 0.5, 0.25], ["V", "8j", 0.3606, 0.3606, 0.2149], ["O", "4e", 0, 0, 0.3375], ["O", "8j", 0.36, 0.36, 0.3539], ["O", "16k", 0.0869, 0.6833, 0.3386]], "relaxed_in": "r²SCAN+U (U = 1.7 eV on Mn and 1 eV on V)", "starting_structure": "a calculated one from the Materials Project"}, "ground_state": {"method": "r²SCAN+U", "program": "our DFT code", "energy_above_hull_meV_per_atom": 0, "magnetic_order": "antiferromagnetic"}, "notes_on_the_results": {"notes": ["The basins leave out 3% of the cell, where the density is under 0.001 electrons per bohr³."]}, "run_times": {"this_property": ["Our DFT code, r²SCAN+U single point with Bader charges (48 atoms, 54 k-points, spin-polarised): 1.9 min on 16 vCPUs (AMD EPYC)."]}}